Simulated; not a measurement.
{"formula": "Rb2LiSrBr5", "space_group": "Cmc2_1", "property": "band gap", "method": {"name": "HSE06, without phonons or spin–orbit coupling, but for the values that name the coupling", "program": "dft"}, "notes": ["The change that spin–orbit coupling makes to the gap is from HSE06 made self-consistent with it."], "values": {"band_gap_eV": 5.54, "gap_type": "direct", "valence_top_at": "Γ", "conduction_bottom_at": "Γ", "least_direct_gap_eV": 5.54, "band_gap_with_spin_orbit_eV": 5.38, "least_direct_gap_with_spin_orbit_eV": 5.38}, "structure": {"cell": {"a": 4.542, "b": 19.121, "c": 13.878}, "sites": [["Rb", "4a", 0, 0.1072, 0], ["Rb", "4a", 0, 0.1268, 0.3567], ["Li", "4a", 0, 0.4561, 0.2566], ["Sr", "4a", 0, 0.1983, 0.6627], ["Br", "4a", 0, 0.0395, 0.6716], ["Br", "4a", 0, 0.2923, 0.0165], ["Br", "4a", 0, 0.3167, 0.3109], ["Br", "4a", 0, 0.3535, 0.6769], ["Br", "4a", 0, 0.4932, 0.9172]], "relaxed_in": "r²SCAN+rVV10", "starting_structure": "a calculated one from the Alexandria database"}, "ground_state": {"method": "r²SCAN+rVV10", "program": "dft", "energy_above_hull_meV_per_atom": 17, "band_gap_eV": 4.93, "magnetic_order": "none"}, "notes_on_the_results": {"on_the_method": {"known_error": "In our tests on ten ionic halides to which it gave 4 to 6 eV, HSE06 was 1.1 to 2.6 eV narrower than the measured band gap."}}, "run_times": {"this_property": ["HSE06 single point with band energies (18 atoms, 10 k-points, bands at 4 k-points): 28 s on 16 vCPUs (Intel Xeon).", "r²SCAN+SOC single point with band energies (18 atoms, 10 k-points, with a search for the band edges over many further k-points): 24 s on 16 vCPUs (Intel Xeon).", "HSE06+SOC single point (18 atoms, 10 k-points): 2.5 min on 16 vCPUs (Intel Xeon).", "r²SCAN single point, 2 runs (18 atoms): 26 s (20 k-points) and 53 s (80 k-points) on 4 vCPUs (Intel Xeon).", "r²SCAN single point with band energies (18 atoms, 20 k-points, bands at 54 k-points): 15 s on 16 vCPUs (Intel Xeon).", "r²SCAN single point with band energies (18 atoms, 20 k-points, bands at 5 k-points): 31 s on 4 vCPUs (Intel Xeon).", "Together these used 66 vCPU-minutes."]}}